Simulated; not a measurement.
{"series": "α-In₂Se₃-type In₂S₃ (fourfold side down) on one layer, antiparallel, on a common lattice", "what_changes": "the lower layer", "about": "These values are gathered from the members' own records, and the series may have further members that aren't given here. A pair of members is compared in the methods that have both. The methods disagree on it if two put it in opposite orders, each by more than any stated margin, and it's otherwise too close to tell if one is within that margin. Signs are counted likewise. A percentage is null where the mean size is within the margin. Agreement between methods doesn't show that they're right.", "quantities": [{"quantity": "the size of the change in the potential's step between the two hollow stackings, in mV"}, {"quantity": "the barrier to sliding out of the lower hollow, in meV per cell"}, {"quantity": "the binding energy, in meV/Å²"}, {"quantity": "the spacing in the lower hollow, in Å", "methods_and_checks": ["Plane-wave PAW DFT in VASP, for free-standing layers with static nuclei, each in its method's own structure. Any values in HSE06 or the RPA are instead single points on the r²SCAN+rVV10 structures. Each layer's type of structure is assumed, and it may never have been made in that form. r²SCAN+rVV10's steps are 10% off measured ones in bilayers and 20% in thicker stacks, for BN and dichalcogenides. It puts MoS₂'s above those of WS₂, MoSe₂ and WSe₂, where the one study of all four puts it lowest. Barriers, binding energies and gaps weren't checked against measurements, and the one wall's width that was is 51% too large. "], "members": [{"member": "α-In₂Se₃-type In₂S₃ (fourfold side down)", "note": "In r²SCAN+rVV10, rev-vdW-DF2, rev-vdW-DF2 with spin–orbit coupling, optB86b-vdW and LDA a gap is under 0.15 eV, or closed. So small a gap is rough, since the k-mesh and the smearing can move it by a few hundredths of an eV or more. Its own record lists a doubt.", "r²SCAN+rVV10": 3.008}, {"member": "α-In₂Se₃-type In₂S₃ (fourfold side up)", "note": "Its own record lists a doubt.", "r²SCAN+rVV10": 3.029}], "agreement": {"margin": 0.005, "all methods": {"on_each_member's_sign": {"agree": 2, "disagree": 0}, "on_each_pair's_order": {"agree": 1, "disagree": 0}}}}, {"quantity": "the gap in the hollow that is lower in r²SCAN+rVV10, in eV", "methods_and_checks": ["Plane-wave PAW DFT in VASP, for free-standing layers with static nuclei, each in its method's own structure. Any values in HSE06 or the RPA are instead single points on the r²SCAN+rVV10 structures. Each layer's type of structure is assumed, and it may never have been made in that form. r²SCAN+rVV10's steps are 10% off measured ones in bilayers and 20% in thicker stacks, for BN and dichalcogenides. It puts MoS₂'s above those of WS₂, MoSe₂ and WSe₂, where the one study of all four puts it lowest. Barriers, binding energies and gaps weren't checked against measurements, and the one wall's width that was is 51% too large. "], "members": [{"member": "α-In₂Se₃-type In₂S₃ (fourfold side down)", "note": "In r²SCAN+rVV10, rev-vdW-DF2, rev-vdW-DF2 with spin–orbit coupling, optB86b-vdW and LDA a gap is under 0.15 eV, or closed. So small a gap is rough, since the k-mesh and the smearing can move it by a few hundredths of an eV or more. Its own record lists a doubt.", "r²SCAN+rVV10": 0.031, "HSE06": 0.394}, {"member": "α-In₂Se₃-type In₂S₃ (fourfold side up)", "note": "Its own record lists a doubt.", "r²SCAN+rVV10": 1.385, "HSE06": 1.845}], "agreement": {"margin": 0.02, "all methods": {"on_each_member's_sign": {"agree": 2, "disagree": 0}, "on_each_pair's_order": {"agree": 1, "disagree": 0}}, "HSE06 against r²SCAN+rVV10": {"on_each_member's_sign": {"agree": 2, "disagree": 0}, "on_each_pair's_order": {"agree": 1, "disagree": 0}, "mean_difference": 0.411, "mean_absolute_difference_as_percent_of_the_mean_size": 58.1, "mean_absolute_difference_in_changes_between_members_as_percent_of_their_mean_size": 7.2}}}]}